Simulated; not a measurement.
{"formula": "TlAuI3", "space_group": "C2/m", "property": "electric field gradients and quadrupole couplings", "method": {"name": "r²SCAN+rVV10", "program": "dft", "known_error": "These runs use's own PAW data, which differ from the ground state's."}, "notes": ["The gradients are for atoms at rest. Vzz is the tensor's principal value of largest size. A coupling is the size of eQVzz/h, for the isotope's tabulated quadrupole moment Q (Stone, IAEA, INDC(NDS)-0833, 2021). A site's number counts its element's sites in the structure's order.", "Spin–orbit coupling is left out, which can move the gradients at and beside Tl, Au and I. In our tests it moved some heavy elements' by next to nothing, and Bi's in Bi₂Se₃ by over half.", "We haven't compared a gradient at Tl with measurement, so the known error doesn't cover it."], "caution": "The crystal's structure or ground state is in some doubt; see the notes after the results.", "values": {"sites": {"Tl": {"Vzz_1e21_V_per_m2": -6.92, "asymmetry": 0.38}, "Au1": {"Vzz_1e21_V_per_m2": -33.9, "asymmetry": 0.13, "Vzz_axis": "towards a neighbouring I", "isotope": "197Au", "quadrupole_coupling_size_MHz": 448, "highest_NQR_line_MHz": 225}, "Au2": {"Vzz_1e21_V_per_m2": 9.3, "asymmetry": 0.07, "Vzz_axis": "at 88° to its shortest bond (to I)", "isotope": "197Au", "quadrupole_coupling_size_MHz": 123, "highest_NQR_line_MHz": 61.5}, "I1": {"Vzz_1e21_V_per_m2": 51.8, "asymmetry": 0.25, "isotope": "127I", "quadrupole_coupling_size_MHz": 861, "highest_NQR_line_MHz": 255}, "I2": {"Vzz_1e21_V_per_m2": 75.9, "asymmetry": 0.09, "isotope": "127I", "quadrupole_coupling_size_MHz": 1263, "highest_NQR_line_MHz": 378}}}, "structure": {"cell": {"a": 12.472, "b": 7.799, "c": 8.568, "beta": 115.45}, "sites": [["Tl", "4i", 0.2013, 0, 0.7054], ["Au", "2a", 0, 0, 0], ["Au", "2d", 0, 0.5, 0.5], ["I", "4i", 0.2306, 0, 0.1245], ["I", "8j", 0.0525, 0.2603, 0.3207]], "relaxed_in": "r²SCAN+rVV10", "starting_structure": "a calculated one from the Alexandria database"}, "ground_state": {"method": "r²SCAN+rVV10", "program": "dft", "energy_above_hull_meV_per_atom": 13, "magnetic_order": "none"}, "notes_on_the_results": {"notes": ["By Löwdin's projections in the DFT code, Au1's d orbitals hold 9.73 electrons, and dxy + dx²−y² − (dxz + dyz)/2 − dz² is +0.16, with z along the axis of Vzz; Au2's d orbitals hold 9.56 electrons, and dxy + dx²−y² − (dxz + dyz)/2 − dz² is −0.34, with z along the axis of Vzz. These counts move charge from anions to cations, so they compare only between sites with like neighbours, and to about 0.03 electron. A positive imbalance makes Vzz more positive, but uneven p orbitals, which aren't counted, often outweigh it.", "The gradient at Au1 and Au2 is less sure than the known error says. Those of linear gold(I) were 11 to 38% too small, and those of square-planar gold(III) up to 1.9 mm/s off, most of all where the measured one is near zero.", "The remaining notes are on the crystal's structure and ground state.", "The crystal lies 13 meV per atom above another structure of this formula, one built by analogy with a form of KAuI₃, in space group P2_1/c.", "In our tests on compounds of Rh, Ir, Pd, Pt or Au with oxygen or a halogen, so narrow a gap in r²SCAN+rVV10 was typically 45 to 65% narrower than HSE06's, which may itself be too wide."]}, "run_times": {"this_property": ["r²SCAN+rVV10 single point with electric field gradients (10 atoms, 100 k-points): 31 s on 4 vCPUs (Intel Xeon).", "r²SCAN+rVV10 single point (10 atoms, 100 k-points): 17 s on 16 vCPUs (Intel Xeon).", "Together these used 6.6 vCPU-minutes."]}}